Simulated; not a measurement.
{"formula": "MnPd3O6", "space_group": "Cmmm", "property": "infrared spectrum", "method": {"name": "PBEsol+U (U = 3.9 eV on Mn), from the harmonic vibrations at Γ and the Born charges", "program": "dft", "known_error": "In our tests of r²SCAN on 200 measured infrared and Raman lines of 41 crystals, half of the frequencies were within 1.6% and nine in ten within 7%, soft ones worst, but no intensity was compared with a measurement; none of those tests was on a magnet or was in PBEsol+U."}, "notes": ["By symmetry, the optical modes are 3Ag + 3B1g + B2g + 2B3g, seen in Raman spectra alone; 4B1u + 6B2u + 6B3u, seen in infrared spectra alone; and 2Au, seen in neither.", "Only a few kinds of bond are examined in naming a mode's motion, so it may also stretch others.", "The lines are at their harmonic, transverse frequencies. Stability away from Γ wasn't calculated. Intensities are areas, averaged over directions and for a mole of the formula as it's written. A relative one has the largest as 100, and is null where symmetry forbids the line. Brackets give the direction of the field that is absorbed. Only the main shares of the kinetic energy are given.", "The remaining notes are on the crystal's structure and ground state.", "In our tests on oxides, the gap in r²SCAN with a U missed measured ones by 0.5 eV on average, and was about as often too wide as too narrow.", "r²SCAN+U can choose the wrong magnetic order, or give one to a crystal that really has none."], "values": {"infrared_active_lines": 16, "strongest_line_cm-1": 592, "its_intensity_km_per_mol": 1715, "total_intensity_km_per_mol": 3915, "highest_polar_longitudinal_frequency_cm-1": 702, "lines": [{"frequency_cm-1": 119, "symmetry": "B3u (∥ a)", "relative_intensity": 6, "raman_active": false, "kinetic_energy": "Mn 81%, Pd 17%"}, {"frequency_cm-1": 142, "symmetry": "B1u (∥ c)", "relative_intensity": 6, "raman_active": false, "kinetic_energy": "Mn 56%, Pd 39%"}, {"frequency_cm-1": 147, "symmetry": "B2u (∥ b)", "relative_intensity": 11, "raman_active": false, "kinetic_energy": "Pd 48%, Mn 46%"}, {"frequency_cm-1": 148, "symmetry": "Au", "relative_intensity": null, "raman_active": false, "kinetic_energy": "Pd 84%, O 16%"}, {"frequency_cm-1": 177, "symmetry": "B1u (∥ c)", "relative_intensity": 1, "raman_active": false, "kinetic_energy": "Pd 73%, Mn 25%"}, {"frequency_cm-1": 194, "symmetry": "B3u (∥ a)", "relative_intensity": 0, "raman_active": false, "kinetic_energy": "Pd 84%"}, {"frequency_cm-1": 253, "symmetry": "B3u (∥ a)", "relative_intensity": 0, "raman_active": false, "kinetic_energy": "Pd 85%"}, {"frequency_cm-1": 258, "symmetry": "B2u (∥ b)", "relative_intensity": 4, "raman_active": false, "kinetic_energy": "Pd 49%, Mn 38%"}, {"frequency_cm-1": 278, "symmetry": "B3g", "relative_intensity": null, "raman_active": true, "kinetic_energy": "O 100%"}, {"frequency_cm-1": 291, "symmetry": "B2u (∥ b)", "relative_intensity": 2, "raman_active": false, "kinetic_energy": "Pd 94%"}, {"frequency_cm-1": 292, "symmetry": "B1g", "relative_intensity": null, "raman_active": true, "kinetic_energy": "O 100%"}, {"frequency_cm-1": 348, "symmetry": "B1u (∥ c)", "relative_intensity": 4, "raman_active": false, "kinetic_energy": "O 89%"}, {"frequency_cm-1": 352, "symmetry": "Ag", "relative_intensity": null, "raman_active": true, "kinetic_energy": "O 100%"}, {"frequency_cm-1": 422, "symmetry": "B2u (∥ b)", "relative_intensity": 5, "raman_active": false, "kinetic_energy": "O 94%"}, {"frequency_cm-1": 440, "symmetry": "Ag", "relative_intensity": null, "raman_active": true, "kinetic_energy": "O 100%"}, {"frequency_cm-1": 470, "symmetry": "B3g", "relative_intensity": null, "raman_active": true, "kinetic_energy": "O 100%", "motion": "stretches Pd–O"}, {"frequency_cm-1": 480, "symmetry": "B2g", "relative_intensity": null, "raman_active": true, "kinetic_energy": "O 100%", "motion": "stretches Pd–O"}, {"frequency_cm-1": 506, "symmetry": "B3u (∥ a)", "relative_intensity": 0, "raman_active": false, "kinetic_energy": "O 77%, Pd 23%"}, {"frequency_cm-1": 524, "symmetry": "B2u (∥ b)", "relative_intensity": 14, "raman_active": false, "kinetic_energy": "O 76%, Pd 24%"}, {"frequency_cm-1": 560, "symmetry": "B1g", "relative_intensity": null, "raman_active": true, "kinetic_energy": "O 100%", "motion": "stretches Pd–O"}, {"frequency_cm-1": 580, "symmetry": "Au", "relative_intensity": null, "raman_active": false, "kinetic_energy": "O 84%, Pd 16%", "motion": "stretches Pd–O"}, {"frequency_cm-1": 584, "symmetry": "B3u (∥ a)", "relative_intensity": 63, "raman_active": false, "kinetic_energy": "O 90%", "motion": "stretches Pd–O"}, {"frequency_cm-1": 592, "symmetry": "B1u (∥ c)", "relative_intensity": 100, "raman_active": false, "kinetic_energy": "O 83%, Pd 17%", "motion": "stretches Pd–O"}, {"frequency_cm-1": 631, "symmetry": "B1g", "relative_intensity": null, "raman_active": true, "kinetic_energy": "O 100%", "motion": "stretches Pd–O"}, {"frequency_cm-1": 667, "symmetry": "B2u (∥ b)", "relative_intensity": 9, "raman_active": false, "kinetic_energy": "O 88%", "motion": "stretches Pd–O"}, {"frequency_cm-1": 679, "symmetry": "Ag", "relative_intensity": null, "raman_active": true, "kinetic_energy": "O 100%", "motion": "stretches Pd–O"}, {"frequency_cm-1": 701, "symmetry": "B3u (∥ a)", "relative_intensity": 0, "raman_active": false, "kinetic_energy": "O 87%", "motion": "stretches Pd–O"}]}, "structure": {"cell": {"a": 7.15, "b": 9.997, "c": 3.125}, "sites": [["Mn", "2a", 0, 0, 0], ["Pd", "2b", 0.5, 0, 0], ["Pd", "4f", 0.25, 0.25, 0.5], ["O", "4j", 0, 0.1528, 0.5], ["O", "8p", 0.2088, 0.3732, 0]], "relaxed_in": "r²SCAN+U (U = 1.7 eV on Mn)", "starting_structure": "a calculated one, made by putting other elements into a structure from the Materials Project or the Crystallography Open Database and relaxing it with the learned potential PET-OMat"}, "ground_state": {"method": "r²SCAN+U", "program": "dft", "energy_above_hull_meV_per_atom": 13, "magnetic_order": "antiferromagnetic"}, "notes_on_the_results": {"notes": ["In r²SCAN+U the gap is under 0.3 eV, so the crystal was relaxed again in PBEsol+U, with a U of 3.9 eV on Mn. These results are for that crystal, and the structure that is given is the one from which it began. The new cell is 0.9% smaller, and its gap on the k-mesh is 0.32 eV.", "The Born charges, as means over directions and each element's atoms, are 2.74 for Mn, 1.61 for Pd and −1.26 for O. A line's dipole needn't follow from the mean Born charges, since their principal values run from 1.85 to 4.15 for Mn, from −0.98 to 4.77 for Pd and from −2.87 to 0.05 for O."]}, "run_times": {"this_property": ["PBEsol+U single point, 4 runs (20 atoms, spin-polarised): from 8 s (3×3×3 k-mesh, light settings) to 13 s (48 k-points) on 4 vCPUs (Intel Xeon), summing to 43 s.", "PBEsol+U single point, 2 runs (20 atoms, spin-polarised): 9 s (6×6×6 k-mesh) and 10 s (192 k-points) on 16 vCPUs.", "PBEsol+U search for the lowest filling of the orbitals, 2 runs (20 atoms, 16 k-points, spin-polarised, light settings): 10 to 11 s each on 4 vCPUs (Intel Xeon).", "PBEsol+U relaxation (20 atoms, 75 k-points, spin-polarised, 5 steps): 10 s on 16 vCPUs (AMD EPYC).", "PBEsol+U single point with band energies, 3 runs (20 atoms, 192 k-points, spin-polarised): from 11 s (bands at 103 k-points) to 26 s (bands at 38 k-points) on 16 vCPUs, summing to 56 s.", "PBEsol+U DFPT Γ-point phonons, permittivity and Born charges with their ground state (20 atoms, 192 k-points, further k-points of its own for the field's response, spin-polarised): 4.0 min on 16 vCPUs (AMD EPYC).", "Together these used 91 vCPU-minutes."]}}